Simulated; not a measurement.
{"formula": "TmFeO3", "space_group": "Pnma", "property": "electric field gradients and quadrupole couplings", "method": {"name": "r²SCAN+U (U = 2.5 eV on Fe)", "program": "our DFT code", "known_error": "In our tests on 74 crystals, none a known magnet or with a U, 83 quadrupole couplings lay typically 10% from the measured ones, but small ones can be far off, and in four salts with nearly degenerate d orbitals Fe's Mössbauer splittings were mostly 1.6 to 3 times too large."}, "notes": ["The gradients are for atoms at rest. Vzz is the tensor's principal value of largest size. A coupling is the size of eQVzz/h, for the isotope's tabulated quadrupole moment Q (Stone, IAEA, INDC(NDS)-0833, 2021). A site's number counts its element's sites in the structure's order.", "The gradients are those of the magnetic state, whose order, uneven filling of the orbitals or slight distortion can give a site a gradient or an asymmetry that the structure's symmetry forbids. Where it makes a site's atoms differ, the largest is given. An NQR line leaves out the hyperfine field of that order, which would split it.", "Any hyperfine field from the 4f moments of Tm is left out.", "The remaining notes are on the crystal's structure and ground state.", "Tm is calculated as trivalent, with its 4f electrons held in the core, so their moment and levels are left out. Its PAW file is pslibrary's, regenerated with an added f projector that was set by agreement with VASP.", "Tm's empty 4f level may really lie below the conduction band, and narrow the gap.", "In our tests on oxides, the gap in r²SCAN with a U missed measured ones by 0.5 eV on average, and was about as often too wide as too narrow.", "r²SCAN+U can choose the wrong magnetic order, or give one to a crystal that really has none."], "caution": "Some of these results are doubtful; see the notes after them.", "values": {"sites": {"Tm": {"Vzz_1e21_V_per_m2": null}, "Fe": {"Vzz_1e21_V_per_m2": -1.55, "asymmetry": 0.8}, "O1": {"Vzz_1e21_V_per_m2": 4.26, "asymmetry": 0.3, "Vzz_axis": "along b", "isotope": "17O", "quadrupole_coupling_size_MHz": 2.63, "highest_NQR_line_MHz": 0.777}, "O2": {"Vzz_1e21_V_per_m2": 4.02, "asymmetry": 0.63, "Vzz_axis": "at 22° to its shortest bond (to Fe)", "isotope": "17O", "quadrupole_coupling_size_MHz": 2.49, "highest_NQR_line_MHz": 0.699}}}, "structure": {"cell": {"a": 5.558, "b": 7.574, "c": 5.207}, "sites": [["Tm", "4c", 0.0724, 0.25, 0.4781], ["Fe", "4a", 0, 0, 0], ["O", "4c", 0.4532, 0.25, 0.6227], ["O", "8d", 0.1934, 0.5626, 0.6898]], "relaxed_in": "r²SCAN+U (U = 2.5 eV on Fe)", "starting_structure": "a measured one from the Crystallography Open Database"}, "ground_state": {"method": "r²SCAN+U", "program": "our DFT code", "energy_above_hull_meV_per_atom": 0, "magnetic_order_without_4f_moments": "antiferromagnetic"}, "notes_on_the_results": {"notes": ["In 10²¹ V/m², Vzz comes out as −19.5 (asymmetry 0.65) at Tm. That isn't given as a value, since the 4f electrons are frozen as a round shell, which leaves out their own gradient.", "By Löwdin's projections, O1's p orbital along the axis of Vzz holds 1.66 electrons, and the two across it 1.72 each on average; O2's p orbital along the axis of Vzz holds 1.67 electrons, and the two across it 1.72 each on average. These counts move charge from anions to cations, so they compare only between sites with like neighbours, and to about 0.03 electron. In our tests an imbalance of under 0.2 electron followed the gradient poorly.", "Where the asymmetry is near 1, Vzz's sign and axis say little."]}, "run_times": {"this_property": ["Our DFT code, r²SCAN+U single point with electric field gradients (20 atoms, 200 k-points, spin-polarised): 29 s on 16 vCPUs (AMD EPYC).", "Our DFT code, r²SCAN+U single point (20 atoms, 200 k-points, spin-polarised): 45 s on 16 vCPUs (AMD EPYC).", "Together these used 20 vCPU-minutes."]}}